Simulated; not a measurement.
{"formula": "Zr10Ga6N", "space_group": "P-31m", "property": "relaxed structure and formation energy", "method": {"name": "r²SCAN", "program": "dft", "known_error": "On alloys and other crystals with few anions or none in our tests, it missed measured formation enthalpies by 0.05 eV per atom and volumes by 1.5% on average. Its competing phases and elements may have used one too. Put on one zero, their energies agreed within 0.13 meV per atom in nine of ten, but about one magnetic run in fifty ended in another state."}, "notes": ["A learned potential took the relaxation's first steps, and DFT finished it. No distortion of lower symmetry was looked for, except any that an order of spins or orbitals brings, so the crystal may be unstable against one.", "The hull is built from a list of measured and predicted phases of these elements, in the same method. Most of those were relaxed by a learned potential and then loosely by DFT, which in a few left the potential's cell as it was.", "In our tests the cohesive energies of 22 transition metals missed by 0.4 eV per atom on average, and a compound carries its elements' errors in proportion.", "The states at the Fermi level are averaged over about 0.1 eV.", "A label such as Zr1 counts that element's sites, in the structure's order.", "The formation energy is relative to ω-Zr (lower in r²SCAN than its usual form), α-Ga and N₂ molecules.", "Our list of phases has no other structure of this formula, so none was compared."], "values": {"formation_energy_eV_per_atom": -0.792, "energy_above_hull_meV_per_atom": 7, "cohesive_energy_eV_per_atom": 5.42, "band_gap_eV": 0.0, "states_at_fermi_level_per_eV_per_atom": 0.87, "unenhanced_sommerfeld_coefficient_mJ_per_K2_per_mol_of_atoms": 2.06, "density_g_per_cm3": 6.91, "volume_Å3_per_atom": 19.0, "magnetic_order": "none", "dimensions_of_bonding": 3, "is_polar": false, "nearest_neighbours_Å": {"Zr–N": 2.33, "Zr–Ga": 2.8, "Zr–Zr": 2.86}, "neighbours": {"Zr1": "8 Zr (2 at 2.86 and 6 at 3.46 Å) and 6 Ga at 2.87 Å", "Zr2": "6 Ga at 2.85 Å and 8 Zr (2 at 2.86 and 6 at 3.51 Å)", "Zr3": "1 N at 2.33 Å, 5 Ga at 2.80 to 3.18 Å and 10 Zr at 3.27 to 3.53 Å", "Ga": "9 Zr at 2.80 to 3.18 Å and 2 Ga at 3.26 and 3.35 Å", "N": "6 Zr at 2.33 Å [NZr₆ octahedron]"}, "lowest_mixture_of_other_formulas": [{"formula": "Zr3Ga2", "space_group": "P4/mbm", "share_of_atoms": 0.588, "formation_energy_eV_per_atom": -0.619, "structure_is_from": "the Materials Project"}, {"formula": "Zr3GaN", "space_group": "Cmcm", "share_of_atoms": 0.294, "formation_energy_eV_per_atom": -1.187, "structure_is_by_analogy": true}, {"formula": "ZrGa", "space_group": "I4_1/amd", "share_of_atoms": 0.118, "formation_energy_eV_per_atom": -0.724, "structure_is_from": "the Materials Project"}], "energy_above_that_mixture_meV_per_atom": 7}, "structure": {"cell": {"a": 8.08, "c": 5.714}, "sites": [["Zr", "2c", "1/3", "2/3", 0], ["Zr", "2d", "1/3", "2/3", 0.5], ["Zr", "6k", 0.2333, 0, 0.2387], ["Ga", "6k", 0.3972, 0, 0.7453], ["N", "1a", 0, 0, 0]], "relaxed_in": "r²SCAN", "before_relaxation": {"source": "a guess, made by putting other elements into another crystal's structure, and relaxing or resizing it with learned potentials", "space_group": "P-31m", "cell": {"a": 8.11, "c": 5.68}, "sites": [["Zr", "2c", "1/3", "2/3", 0], ["Zr", "2d", "1/3", "2/3", 0.5], ["Zr", "6k", 0.2329, 0, 0.2382], ["Ga", "6k", 0.3955, 0, 0.7442], ["N", "1a", 0, 0, 0]]}}, "notes_on_the_results": {"notes": ["The relaxed crystal is itself among the listed phases, one built by analogy with a form of V₁₀Ga₆N.", "No lower state came from starting with parallel or opposed spins. The first, coarse run had moments, which died in the relaxation."]}, "run_times": {"relaxation_and_ground_state": ["The learned potential PET-MAD, first guess at the structure, which DFT may not use (17 atoms): 9 s on 4 vCPUs (AMD EPYC).", "r²SCAN single point, 11 runs (17 atoms): from 10 s (96 k-points, light settings) to 42 s (96 k-points, spin-polarised, light settings) on 4 vCPUs (AMD EPYC), summing to 4.8 min.", "r²SCAN single point, 6 runs: from 7 s (17 atoms, 324 k-points) to 52 s (34 atoms, 48 k-points, spin-polarised, light settings) on 16 vCPUs (AMD EPYC), summing to 2.6 min.", "r²SCAN relaxation, 2 runs (17 atoms, 175 k-points, spin-polarised, 5 steps): 32 s each on 16 vCPUs (AMD EPYC).", "r²SCAN single point with band energies (17 atoms, 175 k-points, bands at 95 k-points): 12 s on 16 vCPUs (AMD EPYC).", "Together these used 82 vCPU-minutes."]}}